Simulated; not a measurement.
{"formula": "BaSr2Ag9", "space_group": "R-3m", "property": "electric field gradients and quadrupole couplings", "method": {"name": "r²SCAN", "program": "dft", "known_error": "In our tests on 74 crystals, 83 quadrupole couplings of various elements lay typically 10% from the measured ones, and within 25% four times in five, though small ones can be far off."}, "notes": ["The gradients are for atoms at rest. Vzz is the tensor's principal value of largest size. A coupling is the size of eQVzz/h, for the isotope's tabulated quadrupole moment Q (Stone, IAEA, INDC(NDS)-0833, 2021). A site's number counts its element's sites in the structure's order."], "caution": "Some of these results are doubtful; see the notes after them.", "structure": {"cell": {"a": 5.875, "c": 28.072}, "sites": [["Ba", "3a", 0, 0, 0], ["Sr", "6c", 0, 0, 0.1428], ["Ag", "3b", 0, 0, 0.5], ["Ag", "6c", 0, 0, 0.3324], ["Ag", "18h", 0.167, 0.833, 0.2504]], "relaxed_in": "r²SCAN", "starting_structure": "a calculated one from the Alexandria database"}, "values": {"sites": {"Ba": {"Vzz_1e21_V_per_m2": 10.9, "asymmetry": 0.0, "Vzz_axis": "along c", "isotope": "137Ba", "quadrupole_coupling_size_MHz": 62.5, "highest_NQR_line_MHz": 31.2}, "Sr": {"Vzz_1e21_V_per_m2": null}, "Ag1": {"Vzz_1e21_V_per_m2": -7.87, "asymmetry": 0.0}, "Ag2": {"Vzz_1e21_V_per_m2": -7.83, "asymmetry": 0.0}, "Ag3": {"Vzz_1e21_V_per_m2": -7.27, "asymmetry": 0.95}}}, "ground_state": {"method": "r²SCAN", "program": "dft", "energy_above_hull_meV_per_atom": 38, "magnetic_order": "none"}, "notes_on_the_results": {"notes": ["In 10²¹ V/m², Vzz comes out as +0.03 (asymmetry 0.00) at Sr. That isn't given as a value, since it changes much with the k-points.", "At Ag1, Ag2 and Ag3, a coarser mesh of k-points may change the gradient by up to a quarter, or by 0.04 × 10²¹ V/m² where it is small.", "Where the asymmetry is near 1, Vzz's sign and axis say little."]}, "run_times": {"this_property": ["r²SCAN single point with electric field gradients (12 atoms, 864 k-points): 15 s on 16 vCPUs (AMD EPYC).", "r²SCAN single point with electric field gradients (12 atoms, 392 k-points): 29 s on 4 vCPUs (AMD EPYC).", "Together these used 5.9 vCPU-minutes."]}}